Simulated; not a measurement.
{"formula": "Ag2AlGeS4", "space_group": "I-4", "property": "electric field gradients and quadrupole couplings", "method": {"name": "r²SCAN", "program": "dft", "known_error": "In our tests on 74 crystals, none a known magnet or with a U, 83 quadrupole couplings lay typically 10% from the measured ones, but small ones can be far off, and in four salts with nearly degenerate d orbitals Fe's Mössbauer splittings were mostly 1.6 to 3 times too large."}, "notes": ["The gradients are for atoms at rest. Vzz is the tensor's principal value of largest size. A coupling is the size of eQVzz/h, for the isotope's tabulated quadrupole moment Q (Stone, IAEA, INDC(NDS)-0833, 2021). A site's number counts its element's sites in the structure's order.", "The gradients are those of the magnetic state, whose order, uneven filling of the orbitals or slight distortion can give a site a gradient or an asymmetry that the structure's symmetry forbids. Where it makes a site's atoms differ, the largest is given. An NQR line leaves out the hyperfine field of that order, which would split it.", "The remaining notes are on the crystal's structure and ground state.", "r²SCAN can choose the wrong magnetic order, or give one to a crystal that really has none."], "caution": "The crystal's structure or ground state is in some doubt; see the notes after the results.", "values": {"sites": {"Ag1": {"Vzz_1e21_V_per_m2": 5.06, "asymmetry": 0.01}, "Ag2": {"Vzz_1e21_V_per_m2": 2.74, "asymmetry": 0.02}, "Al": {"Vzz_1e21_V_per_m2": 0.127, "asymmetry": 0.21, "Vzz_axis": "along c", "isotope": "27Al", "quadrupole_coupling_size_MHz": 0.45, "highest_NQR_line_MHz": 0.134}, "Ge": {"Vzz_1e21_V_per_m2": -0.88, "asymmetry": 0.0, "isotope": "73Ge", "quadrupole_coupling_size_MHz": 4.19, "highest_NQR_line_MHz": 0.698}, "S": {"Vzz_1e21_V_per_m2": 7.67, "asymmetry": 0.71, "isotope": "33S", "quadrupole_coupling_size_MHz": 12.9, "highest_NQR_line_MHz": 6.96}}}, "structure": {"cell": {"a": 5.771, "c": 10.757}, "sites": [["Ag", "2a", 0, 0, 0], ["Ag", "2c", 0, 0.5, 0.25], ["Al", "2b", 0, 0, 0.5], ["Ge", "2d", 0, 0.5, 0.75], ["S", "8g", 0.2187, 0.2376, 0.6195]], "relaxed_in": "r²SCAN", "starting_structure": "a calculated one from the Alexandria database"}, "ground_state": {"method": "r²SCAN", "program": "dft", "energy_above_hull_meV_per_atom": 114, "magnetic_order": "antiferromagnetic"}, "notes_on_the_results": {"notes": ["By Löwdin's projections, Al's p orbital along the axis of Vzz holds 0.54 electrons, and the two across it 0.55 each on average. These counts move charge from anions to cations, so they compare only between sites with like neighbours, and to about 0.03 electron. In our tests an imbalance of under 0.2 electron followed the gradient poorly.", "The remaining notes are on the crystal's structure and ground state.", "In r²SCAN, a gap as narrow as this crystal's is often half the real one, or less."]}, "run_times": {"this_property": ["r²SCAN single point with electric field gradients (16 atoms, 288 k-points, spin-polarised): 4.5 min on 16 vCPUs (Intel Xeon).", "r²SCAN single point (16 atoms, 288 k-points, spin-polarised): 4.1 min on 16 vCPUs (Intel Xeon).", "Together these used 2.3 vCPU-hours."]}}